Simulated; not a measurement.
{"formula": "Na3Al2(PO4)2F3", "space_group": "Cmc2_1", "property": "electric field gradients and quadrupole couplings", "method": {"name": "r²SCAN", "program": "dft", "known_error": "In our tests on 74 crystals, 83 quadrupole couplings of various elements lay typically 10% from the measured ones, and within 25% four times in five, though small ones can be far off."}, "notes": ["The gradients are for atoms at rest. Vzz is the tensor's principal value of largest size. A coupling is the size of eQVzz/h, for the isotope's tabulated quadrupole moment Q (Stone, IAEA, INDC(NDS)-0833, 2021). A site's number counts its element's sites in the structure's order.", "The remaining notes are on the crystal's structure and ground state.", "The gap in r²SCAN is typically 20 to 30% too narrow, by our tests."], "caution": "Some of these results are doubtful; see the notes after them.", "structure": {"cell": {"a": 10.373, "b": 8.785, "c": 8.77}, "sites": [["Na", "4a", 0, 0.025, 0], ["Na", "4a", 0, 0.2734, 0.2321], ["Na", "4a", 0, 0.3745, 0.8582], ["Al", "8b", 0.1788, 0.2542, 0.5163], ["P", "8b", 0.2466, -0.0022, 0.7615], ["O", "8b", 0.1604, 0.0953, 0.6595], ["O", "8b", 0.158, 0.1034, 0.3589], ["O", "8b", 0.1611, 0.3987, 0.6684], ["O", "8b", 0.1654, 0.4049, 0.3634], ["F", "4a", 0, 0.2522, 0.5087], ["F", "8b", 0.1451, 0.2451, 0.0177]], "relaxed_in": "r²SCAN", "starting_structure": "a calculated one from the Materials Project"}, "values": {"sites": {"Na1": {"Vzz_1e21_V_per_m2": -1.02, "asymmetry": 0.35, "isotope": "23Na", "quadrupole_coupling_size_MHz": 2.57, "highest_NQR_line_MHz": 1.31}, "Na2": {"Vzz_1e21_V_per_m2": -1.02, "asymmetry": 0.96, "isotope": "23Na", "quadrupole_coupling_size_MHz": 2.56, "highest_NQR_line_MHz": 1.46}, "Na3": {"Vzz_1e21_V_per_m2": 1.21, "asymmetry": 0.26, "isotope": "23Na", "quadrupole_coupling_size_MHz": 3.04, "highest_NQR_line_MHz": 1.54}, "Al": {"Vzz_1e21_V_per_m2": 1.22, "asymmetry": 0.16, "Vzz_axis": "along a (towards a neighbouring F)", "isotope": "27Al", "quadrupole_coupling_size_MHz": 4.34, "highest_NQR_line_MHz": 1.29}, "P": {"Vzz_1e21_V_per_m2": 1.07, "asymmetry": 0.48}, "O1": {"Vzz_1e21_V_per_m2": 9.54, "asymmetry": 0.25, "isotope": "17O", "quadrupole_coupling_size_MHz": 5.9, "highest_NQR_line_MHz": 1.75}, "O2": {"Vzz_1e21_V_per_m2": 9.41, "asymmetry": 0.28, "isotope": "17O", "quadrupole_coupling_size_MHz": 5.83, "highest_NQR_line_MHz": 1.72}, "O3": {"Vzz_1e21_V_per_m2": 9.27, "asymmetry": 0.32, "isotope": "17O", "quadrupole_coupling_size_MHz": 5.74, "highest_NQR_line_MHz": 1.69}, "O4": {"Vzz_1e21_V_per_m2": 9.45, "asymmetry": 0.27, "isotope": "17O", "quadrupole_coupling_size_MHz": 5.85, "highest_NQR_line_MHz": 1.73}, "F1": {"Vzz_1e21_V_per_m2": 11.4, "asymmetry": 0.06}, "F2": {"Vzz_1e21_V_per_m2": 6.82, "asymmetry": 0.08}}}, "ground_state": {"method": "r²SCAN", "program": "dft", "energy_above_hull_meV_per_atom": 6, "magnetic_order": "none"}, "notes_on_the_results": {"notes": ["By Löwdin's projections, Al's p orbital along the axis of Vzz holds 0.36 electrons, and the two across it 0.43 each on average. These counts move charge from anions to cations, so they compare only between sites with like neighbours, and to about 0.03 electron. In our tests an imbalance of under 0.2 electron followed the gradient poorly.", "Where the asymmetry is near 1, Vzz's sign and axis say little."]}, "run_times": {"this_property": ["r²SCAN single point with electric field gradients (36 atoms, 108 k-points): 22 s on 16 vCPUs (Intel Xeon).", "r²SCAN single point (36 atoms, 108 k-points): 30 s on 16 vCPUs (Intel Xeon).", "Together these used 14 vCPU-minutes."]}}